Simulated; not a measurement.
{"formula": "Na2MgGeO4", "space_group": "Pc", "property": "Seebeck coefficient against doping and temperature", "of": {"carriers": "holes"}, "method": {"name": "Boltzmann equation at a constant relaxation time, on HSE06's bands with spin–orbit coupling, as our own script fitted them to its levels and r²SCAN's", "program": "The DFT code and BoltzTraP2 26.3.1", "known_error": "In our only tests with gaps over 1 eV in r²SCAN, on three oxides and TiCoSb, whose gaps reach 2.2 eV, it fell short of all 14 measured coefficients, typically by a third."}, "notes": ["BoltzTraP2 interpolated the bands from 189 k-points that symmetry leaves distinct, and misses further points near the edges by about 1 meV.", "Each mass is that of one parabolic band with as many holes and the same conductivity or Seebeck coefficient.", "The values without an axis are for grains of all orientations side by side. In so low a symmetry the axes are the conductivity's principal ones, which are found anew at each doping and temperature.", "While one sign of carrier conducts, the coefficient depends on how the relaxation time changes with energy, and not on its length. The second set of values has scattering in proportion to the density of states, which in doped crystals missed measurements by more, nearly always falling short, and sometimes had the wrong sign.", "Doping only moves the Fermi level in the static crystal's bands, which is crude at 10²¹ per cm³. Phonon drag and polarons are left out, and whether the crystal can be so doped or so heated isn't calculated.", "The remaining notes are on the crystal's structure and ground state.", "The gap in r²SCAN is typically 20 to 30% too narrow, by our tests."], "caution": "Some of these results are doubtful; see the notes after them.", "structure": {"cell": {"a": 5.33, "b": 5.625, "c": 8.89, "beta": 126.78}, "sites": [["Na", "2a", 0, 0.1731, 0], ["Na", "2a", 0.2534, 0.3204, 0.7554], ["Mg", "2a", 0.7367, 0.3165, 0.2499], ["Ge", "2a", 0.4853, 0.1833, 0.5027], ["O", "2a", 0.1305, 0.2072, 0.4749], ["O", "2a", 0.4243, 0.2938, 0.2982], ["O", "2a", 0.5942, 0.1187, 0.031], ["O", "2a", 0.7715, 0.3477, 0.704]], "relaxed_in": "r²SCAN", "starting_structure": "a calculated one from the Materials Cloud three-dimensional crystals database, as copied in the data set Massive Atomic Diversity"}, "values": {"net_doping_per_cm3": [1e+18, 1e+19, 1e+20, 1e+21], "seebeck_coefficient_microvolt_per_K": {"300 K": [770, 572, 375, 188], "600 K": [848, 649, 451, 255], "900 K": [886, 688, 490, 292]}, "seebeck_coefficient_with_scattering_by_density_of_states_microvolt_per_K": {"300 K": [681, 483, 287, 113], "600 K": [793, 595, 397, 205], "900 K": [849, 651, 453, 258]}, "seebeck_coefficient_by_axis_microvolt_per_K": {"best conducting": {"300 K": [762, 564, 367, 184], "600 K": [835, 636, 438, 241], "900 K": [869, 671, 472, 274]}, "second": {"300 K": [790, 592, 394, 197], "600 K": [850, 652, 453, 256], "900 K": [887, 688, 490, 292]}, "third": {"300 K": [768, 569, 373, 188], "600 K": [878, 680, 482, 289], "900 K": [923, 724, 526, 329]}}, "conductivity_over_relaxation_time_1e18_per_ohm_m_s": {"300 K": [0.0038, 0.038, 0.37, 3.3], "600 K": [0.0023, 0.023, 0.22, 2.1], "900 K": [0.0016, 0.016, 0.16, 1.6]}, "conductivity_over_relaxation_time_by_axis_1e18_per_ohm_m_s": {"best conducting": {"300 K": [0.0064, 0.063, 0.62, 5.5], "600 K": [0.0035, 0.035, 0.35, 3.3], "900 K": [0.0023, 0.023, 0.23, 2.2]}, "second": {"300 K": [0.003, 0.03, 0.3, 2.8], "600 K": [0.0019, 0.019, 0.19, 1.8], "900 K": [0.0014, 0.014, 0.14, 1.3]}, "third": {"300 K": [0.002, 0.02, 0.2, 1.7], "600 K": [0.0013, 0.013, 0.13, 1.3], "900 K": [0.0011, 0.011, 0.11, 1.1]}}, "fermi_level_below_the_valence_band_top_eV": {"300 K": [-0.17, -0.11, -0.05, 0.02], "600 K": [-0.41, -0.29, -0.17, -0.04], "900 K": [-0.66, -0.48, -0.3, -0.12]}, "conductivity_mass_in_electron_masses": {"300 K": [7.4, 7.4, 7.5, 8.4], "600 K": [12, 13, 13, 13], "900 K": [17, 17, 17, 18]}, "seebeck_mass_in_electron_masses": {"300 K": [8.5, 8.5, 8.6, 8.7], "600 K": [7.8, 7.8, 7.8, 7.6], "900 K": [7.0, 7.0, 7.0, 6.9]}, "highest_power_factor_over_relaxation_time_1e10_W_per_m_K2_s": {"300 K": 12, "600 K": 14, "900 K": 13}, "doping_at_that_power_factor_per_cm3": {"300 K": 1e+21, "600 K": 1e+21, "900 K": 1e+21}, "seebeck_coefficient_at_that_power_factor_microvolt_per_K": {"300 K": 188, "600 K": 255, "900 K": 292}, "gap_of_these_bands_eV": 5.16}, "ground_state": {"method": "r²SCAN", "program": "dft", "energy_above_hull_meV_per_atom": 0, "magnetic_order": "none"}, "notes_on_the_results": {"notes": ["The holes are so heavy that they may hop rather than move in bands, which the calculation assumes.", "The bands are r²SCAN's, corrected by a fit to HSE06's own levels at 41 k-points. Near the edges the fit misses a point that is left out of it by about 3 meV, on average.", "The bands have a gap of 5.16 eV, against a gap of 4.05 eV in r²SCAN with spin–orbit coupling.", "Within 0.3 eV of their top, the valence bands have maxima at the zone-boundary point k = (0.5, 0, 0) (one valley), at the zone-boundary point k = (0.5, 0, 0) (one valley, 0.03 eV lower), at the zone-boundary point k = (0, 0.5, 0.5) (one valley, 0.12 eV lower), at the zone-boundary point k = (0.5, 0.5, −0.5) (one valley, 0.16 eV lower) and further off at other points. Here k is in the reciprocal axes of the conventional cell. Valleys with a barrier of under 15 meV between them count as one.", "The highest power factor is sought among the dopings of 10¹⁷ to 10²¹ per cm³ that give the coefficient the carriers' own sign, and leave the Fermi level within 0.5 eV of the gap. At 300, 600 and 900 K it is still rising at one of those limits."]}, "run_times": {"this_property": ["r²SCAN+SOC single point with band energies, 5 runs (16 atoms, 48 k-points): from 15 s (bands at 11 k-points) to 35 s (bands at 46 k-points) on 16 vCPUs (AMD EPYC), summing to 2.2 min.", "Gaussian-process model of a hybrid's correction to the bands, 3 runs: 1 to 3 s each on 4 vCPUs (Intel Xeon), summing to 6 s.", "HSE06+SOC single point with band energies, 2 runs (16 atoms, 24 k-points, light settings): 3.0 min (bands at 12 k-points) and 3.2 min (bands at 18 k-points) on 16 vCPUs (AMD EPYC).", "BoltzTraP2, band interpolation and Boltzmann transport (16 atoms, 28 bands, 189 irreducible k-points): 14 s on 4 vCPUs (Intel Xeon).", "BoltzTraP2, band interpolation and search for valleys (16 atoms, 28 bands, 189 irreducible k-points): 4 s on 4 vCPUs (Intel Xeon).", "Together these used 2.3 vCPU-hours."]}}